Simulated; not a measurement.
{"formula": "AgHg2PdF8", "space_group": "P2/m", "property": "band gap", "method": {"name": "HSE06, without phonons or spin–orbit coupling", "program": "dft", "known_error": "In our one test on a magnet of a 4d or 5d metal HSE06's gap was about 2 eV wider than the measured one, and in 44 magnetic insulators of 3d metals it missed by 0.7 eV on average."}, "notes": ["Whether the gap is direct is judged in the zone of the magnetic cell, which is twice as large as the crystal's primitive cell and folds its bands.", "Spin–orbit coupling, which is left out, may change this gap.", "The remaining notes are on the crystal's structure and ground state.", "r²SCAN can choose the wrong magnetic order, or give one to a crystal that really has none."], "caution": "The crystal's structure or ground state is in some doubt; see the notes after the results.", "structure": {"cell": {"a": 4.886, "b": 7.167, "c": 5.236, "beta": 90.73}, "sites": [["Ag", "1a", 0, 0, 0], ["Hg", "2l", 0.5, 0.2513, 0.5], ["Pd", "1b", 0, 0.5, 0], ["F", "2m", 0.3826, 0, 0.2632], ["F", "2n", 0.3602, 0.5, 0.2558], ["F", "4o", 0.1219, 0.2948, 0.778]], "relaxed_in": "r²SCAN", "starting_structure": "a calculated one from the Alexandria database"}, "values": {"band_gap_eV": 1.89, "gap_type": "indirect, but nearly direct", "least_direct_gap_eV": 1.92, "band_gap_with_spin_orbit_eV": null, "sizes_of_the_largest_moments_within_atomic_spheres_μB": {"Pd": 0.64}}, "ground_state": {"method": "r²SCAN", "program": "dft", "energy_above_hull_meV_per_atom": 51, "band_gap_eV": 0.58, "band_gap_with_spin_orbit_eV": 0.57, "magnetic_order": "antiferromagnetic"}, "notes_on_the_results": {"notes": ["HSE06 with spin–orbit coupling isn't set up here for magnets. The change that the coupling makes in r²SCAN would leave a gap of 1.88 eV, but what it does to this partly filled shell there needn't hold in HSE06.", "The remaining notes are on the crystal's structure and ground state.", "The crystal's relaxation moved far from the starting structure."]}, "run_times": {"this_property": ["HSE06 single point with band energies (24 atoms, 24 k-points, bands at 4 k-points, spin-polarised): 44 s on 16 vCPUs (AMD EPYC)."]}}